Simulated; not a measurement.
{"film": "amorphous In–Zn oxide (In:Zn = 1:5)", "defect": "an oxygen vacancy", "method": "Plane-wave PAW DFT in VASP 6.6.1, with the potentials In_d, Ga_d_GW, Zn, O and H, at 450 eV, in a periodic amorphous cell of about 72 metal atoms, made self-consistent at the one k-point (¼, ¼, ¼). Each run begins with a rough one in PBEsol, which in a charged cell gives a BRMIX warning, as it starts from neutral atoms. Every run is a single point at a structure that r²SCAN relaxed in our DFT code, in a cell that a learned potential had quenched. A defect's structure is a minimum from a search about one site. It needn't be the lowest there, nor its charge the stable one. The cell has one defect for about 100 O, and a uniform background cancels any charge. Its O are matched to the perfect film's by the least movement, which also names any vacant site, and a distance from the defect is from the nearest of that site and its H. r²SCAN and LAK are meta-GGAs, and HSE06 is a screened hybrid. A quadrupole coupling, as NMR sees it, is C_Q = eQV_zz/h, where V_zz is the largest principal value in size of the electric field gradient at the nucleus, with the atoms at rest and no spin. η is that tensor's asymmetry, from 0 to 1, and near 1 the sign of C_Q means little. Q is 2.85783 for ²H, −25.58 for ¹⁷O, 772 for ¹¹⁵In, 107 for ⁷¹Ga and 122 for ⁶⁷Zn, in mb (Pyykkö, Mol. Phys. 116, 1328, 2018), the last good to 8%. The cores are frozen, so their polarisation is left out. The atoms described are any H, any hydroxyl's O, the nearest metal to any H on metal and, where electrons are trapped, the nearby metal or pair of metals whose spheres gain most s electrons in r²SCAN. Beside an H, those must also match the metals that hold the electrons in our DFT code. If that leaves no O or no metal, the most changed one is added, which is that within 4 Å whose 1s level the defect moves most, up or down. In, Ga and Zn count as bonded to O within 2.65, 2.35 and 2.5 Å, and to H within 2.45, 2.2 and 2.25, and H to O within 1.3. Sites with no such form, which can be most of them, give no value. Two sites that lead to one form count once, and a quantity is over those that have it in all its methods.", "film's_making": "The film is modelled by 6 cubic, periodic and stoichiometric cells of 150 atoms, with no surface and no hydrogen of their own. A learned potential cooled each from a melt, at 30 K/ps from 1,900 to 700 K, at no pressure. Most compositions were cooled more slowly, but those like this one then tend to crystallise. 2 more of this film's cells were dropped for beginning to crystallise. r²SCAN relaxed the cells to zero pressure, though a cube keeps a shear stress of about 1 GPa, and aged them: it put a vacancy (neutral, and +2) or a proton at each O, or a hydride beside each metal atom, relaxed, undid that and relaxed again, and kept any form that was over 0.04 eV lower with no O–O or metal–metal bond. A wider search can still find lower ones. A sputtered or ALD film isn't made so, and its structure may differ.", "known_errors": "Against PySCF's r²SCAN with all electrons in 11 small molecules, the gradients at In, Ga and Zn were on average 10 to 12% too small with the usual potentials, and 2 to 4% with semicore ones, which free the next s and p shells. With either they were about 4% too small at O, and 3% too large at H. In four cells of amorphous InGaZnO₄, semicore potentials raised In's by 10%, Ga's by 9% and Zn's by 4%. No value here is corrected for that. In five defects' cells with the usual potentials, a cutoff of 600 eV or four k-points moved an element's in r²SCAN by under 1% on average. No larger cell was tried, and no second code has repeated a film.", "lab_check": "Against seven measured couplings of Zn, Ga and O in crystalline oxides and hydroxides, r²SCAN's median miss was 20%, which misses our bar of 15%, LAK's 20% and HSE06's 18%. r²SCAN's were 20 to 26% too small at three Ga, 43% at the one Zn, and up to 17% too large at three O. With semicore potentials, which we tried afterwards, its median miss was 18%. We found none at In or H, or in a film.", "summary_of": "Quadrupole couplings", "density_g/cm³": 5.92, "cells": 6, "the size of ¹¹⁵In's C_Q at a metal with a share of the trapped electrons at charge 0, in MHz": {"values": 11, "how_many_of_those_are_of_a_form_that": {"is shallow in r²SCAN, and may ionise in a larger cell": 4, "leaves a lasting rearrangement of the film": 2}, "standard_deviation": {"r²SCAN": 98, "LAK": 100, "HSE06": 107}, "least": {"r²SCAN": 84, "LAK": 76, "HSE06": 81}, "most": {"r²SCAN": 345, "LAK": 354, "HSE06": 369}, "mean_by_the_atom's_neighbours,_or_for_a_hydroxyl's_H_by_its_O's": {"3 O (5 values)": {"r²SCAN": 284, "LAK": 291, "HSE06": 305}, "4 O (5 values)": {"r²SCAN": 147, "LAK": 144, "HSE06": 153}}}, "the size of ¹⁷O's C_Q at the most changed O within 4 Å at charge +2, in MHz": {"values": 25, "how_many_of_those_are_of_a_form_that": {"leaves a lasting rearrangement of the film": 9, "lies over another that a wider search found at its site": 2, "relaxes to another structure in HSE06": 1}, "mean": {"r²SCAN": 2.53, "LAK": 2.42, "HSE06": 2.63}, "standard_deviation": {"r²SCAN": 1.08, "LAK": 0.98, "HSE06": 1.14}, "least": {"r²SCAN": 1.28, "LAK": 1.22, "HSE06": 1.4}, "most": {"r²SCAN": 5.92, "LAK": 5.45, "HSE06": 6.19}, "mean_by_the_atom's_neighbours,_or_for_a_hydroxyl's_H_by_its_O's": {"In2Zn2 (3 values)": {"r²SCAN": 3.02, "LAK": 2.86, "HSE06": 3.15}, "InZn3 (11 values)": {"r²SCAN": 2.56, "LAK": 2.45, "HSE06": 2.67}, "Zn4 (9 values)": {"r²SCAN": 2.06, "LAK": 1.99, "HSE06": 2.12}}}, "the size of ¹⁷O's C_Q at the most changed O within 4 Å at charge 0, in MHz": {"values": 24, "how_many_of_those_are_of_a_form_that": {"is shallow in r²SCAN, and may ionise in a larger cell": 10, "leaves a lasting rearrangement of the film": 3}, "mean": {"r²SCAN": 2.42, "LAK": 2.3, "HSE06": 2.51}, "standard_deviation": {"r²SCAN": 1.05, "LAK": 0.99, "HSE06": 1.13}, "least": {"r²SCAN": 0.81, "LAK": 0.81, "HSE06": 0.86}, "most": {"r²SCAN": 4.25, "LAK": 4.07, "HSE06": 4.46}, "mean_by_the_atom's_neighbours,_or_for_a_hydroxyl's_H_by_its_O's": {"InZn3 (9 values)": {"r²SCAN": 2.23, "LAK": 2.13, "HSE06": 2.34}, "Zn4 (8 values)": {"r²SCAN": 2.37, "LAK": 2.28, "HSE06": 2.42}}}, "the size of ⁶⁷Zn's C_Q at a metal with a share of the trapped electrons at charge 0, in MHz": {"values": 28, "how_many_of_those_are_of_a_form_that": {"is shallow in r²SCAN, and may ionise in a larger cell": 11, "leaves a lasting rearrangement of the film": 2}, "standard_deviation": {"r²SCAN": 10.3, "LAK": 10.6, "HSE06": 10.6}, "least": {"r²SCAN": 9.3, "LAK": 9.7, "HSE06": 9.6}, "most": {"r²SCAN": 45.0, "LAK": 45.9, "HSE06": 46.2}, "mean_by_the_atom's_neighbours,_or_for_a_hydroxyl's_H_by_its_O's": {"2 O (4 values)": {"r²SCAN": 42.0, "LAK": 42.9, "HSE06": 43.2}, "3 O (24 values)": {"r²SCAN": 16.5, "LAK": 16.7, "HSE06": 16.9}}}, "the size of ⁶⁷Zn's C_Q at the most changed metal within 4 Å at charge +2, in MHz": {"values": 24, "how_many_of_those_are_of_a_form_that": {"leaves a lasting rearrangement of the film": 8, "lies over another that a wider search found at its site": 2, "relaxes to another structure in HSE06": 1}, "mean": {"r²SCAN": 43.9, "LAK": 44.7, "HSE06": 44.7}, "standard_deviation": {"r²SCAN": 14.4, "LAK": 14.7, "HSE06": 14.5}, "least": {"r²SCAN": 11.9, "LAK": 12.2, "HSE06": 12.3}, "most": {"r²SCAN": 58.7, "LAK": 59.7, "HSE06": 59.4}, "mean_by_the_atom's_neighbours,_or_for_a_hydroxyl's_H_by_its_O's": {"3 O (16 values)": {"r²SCAN": 52.6, "LAK": 53.6, "HSE06": 53.4}, "4 O (8 values)": {"r²SCAN": 26.6, "LAK": 27.1, "HSE06": 27.3}}}}